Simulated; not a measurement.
{"formula": "Co0.5Ni1.5MnGa", "space_group": "Fm-3m", "property": "random alloy", "of": {"alloy": "(Co1-xNix)2MnGa", "x": 0.75}, "method": {"name": "r²SCAN on a special quasirandom cell of 64 atoms, at 0 K and without the entropy of mixing", "program": "The DFT code, and icet 4.0 for the arrangement", "known_error": "We have no test on such alloys, and in our tests on eight alloys of two metals, the mixing energy missed the measured or fitted one by 17 meV per atom on average, and by 48 in Cu–Au."}, "notes": ["In our tests on metals, r²SCAN made strong magnets' moments 14% too large on average, and gave moments to many that have no magnetic order, which can also shift a mixing energy.", "The distances are means over each shared site's 8 nearest atoms.", "r²SCAN puts the magnetic metals Cr, Fe and Co too low in energy beside many of their compounds, so one that has been made can seem unstable, most of all where that element is among its competing phases. In our tests, the formation energies of CoSb, Co₂P, Zr₂Co, HfCo₂, FeGe, FeSi and Cr₃Si lay about 0.1 to 0.2 eV per atom above measured ones, but those of Pt's alloys with Cr or Fe (CrPt₃, FePt, FePt₃ and Fe₃Pt) lay about as far below."], "structure": {"cell": {"a": 5.765}, "sites": [[{"Co": 0.25, "Ni": 0.75}, "8c", 0.25, 0.25, 0.25], ["Mn", "4a", 0, 0, 0], ["Ga", "4b", 0.5, 0.5, 0.5]], "relaxed_in": "r²SCAN", "starting_structure": "one between the relaxed Co2MnGa and Ni2MnGa, both begun in the structure of Co2MnGa, which is a calculated one from the Materials Project"}, "values": {"mixing_energy_meV_per_atom": -38.4, "interaction_parameter_eV_per_shared_site": -0.409, "formation_energy_eV_per_atom": -0.379, "net_spin_moment_μB_per_atom": 1.3, "mean_sizes_of_spin_moments_in_atomic_spheres_μB": {"Co": 1.46, "Ni": 0.67, "Mn": 3.57}, "density_g_per_cm3": 8.39, "volume_Å3_per_atom": 11.98, "volume_above_vegards_law_percent": 1.0, "mean_nearest_neighbour_distances_Å": {"Co–Mn": 2.49, "Co–Ga": 2.49, "Ni–Mn": 2.5, "Ni–Ga": 2.5}}, "ground_state": {"method": "r²SCAN", "program": "dft", "energy_above_hull_meV_per_atom": 1}, "notes_on_the_results": {"notes": ["Among measured and predicted phases the hull is of Ni2MnGa (I4/mmm) and MnCoNiGa (F-43m), and lies 39 meV per atom below the end members in this structure, from which the mixing energy is taken.", "The mixing energy takes the end members on the cell's own k-points, and would be −38.7 meV per atom with them on their usual meshes. In our tests on small cells of metals, the k-points left errors of up to 4 meV per atom in the mixing energy.", "The cell's spins were started in the ferromagnetic order that was found for Ni2MnGa, but any on Co as they lie in Co2MnGa. No other start was tried, so a lower state may exist, and a real alloy's spins may be disordered. The mixing energy is taken from each end member's own lowest state, which for Co2MnGa is ferromagnetic.", "The structure is the supercell's average, in Co2MnGa's symmetry, and the atoms lie up to 0.04 Å from its sites. A learned potential took the relaxation's first steps, and DFT finished it.", "The formation energy is relative to ferromagnetic fcc Co (lower in r²SCAN than its usual form), ferromagnetic fcc Ni, antiferromagnetic δ-Mn (lower in r²SCAN than its usual form) and α-Ga."]}, "run_times": {"this_property": ["r²SCAN single point, 10 runs: from 3 s (4 atoms, 6×6×6 k-mesh, spin-polarised) to 5.2 min (16 atoms, 1,728 k-points, spin-polarised) on 4 vCPUs, summing to 7.9 min.", "r²SCAN relaxation, 7 runs (spin-polarised): from 9 s (4 atoms, 9×9×9 k-mesh, 5 steps) to 44 s (16 atoms, 210 k-points, 7 steps) on 4 vCPUs, summing to 2.9 min.", "r²SCAN relaxation, 2 runs (spin-polarised, 4 steps): 6 s (4 atoms, 17×17×17 k-mesh) and 14 s (8 atoms, 3,456 k-points) on 16 vCPUs (AMD EPYC).", "r²SCAN relaxation (8 atoms, 3,456 k-points, spin-polarised, 4 steps): 4 s on one H100 GPU.", "r²SCAN single point, 3 runs (spin-polarised, light settings): from 18 s (4 atoms, 1,024 k-points) to 2.1 min (8 atoms, 512 k-points) on 4 vCPUs, summing to 3.4 min.", "r²SCAN single point with band energies (4 atoms, 6,912 k-points, bands at 145 k-points, spin-polarised): 27 s on 4 vCPUs (Intel Xeon Platinum 8375C).", "The learned potential PET-OMat, first guess at the structure, which DFT may not use (4 atoms): 7 s on 4 vCPUs (Intel Xeon).", "r²SCAN single point, 9 runs (spin-polarised): from 6 s (4 atoms, 6×6×6 k-mesh) to 36 s (16 atoms, 256 k-points, light settings) on 4 vCPUs (AMD EPYC), summing to 2.1 min.", "r²SCAN single point, 3 runs (spin-polarised): from 8 s (16 atoms, 256 k-points, light settings) to 10 min (64 atoms, 5×5×5 k-mesh) on 16 vCPUs (AMD EPYC), summing to 11 min.", "r²SCAN relaxation (4 atoms, 9×9×9 k-mesh, spin-polarised, 4 steps): 9 s on 4 vCPUs (AMD EPYC).", "r²SCAN relaxation, 4 runs (spin-polarised): from 9 s (4 atoms, 16×16×16 k-mesh, 4 steps) to 13 min (64 atoms, 4×4×4 k-mesh, 5 steps) on 16 vCPUs (AMD EPYC), summing to 13 min.", "r²SCAN single point with band energies (4 atoms, 16×16×16 k-mesh, bands at 145 k-points, spin-polarised): 14 s on 4 vCPUs (AMD EPYC).", "The learned potential PET-OMat, relaxations of the shaken end members, with the choice of their supercell (64 atoms): 14 s on 4 vCPUs (Intel Xeon).", "icet and the learned potential PET-OMat, search for a special quasirandom structure, and its relaxation to start DFT from (64 atoms): 37 s on 4 vCPUs (Intel Xeon).", "r²SCAN relaxation, unconverged (64 atoms, 4×4×4 k-mesh, spin-polarised, 6 steps): 13 min on 16 vCPUs (Intel Xeon).", "Together these used 11 vCPU-hours and 4 s of an H100.", "Its runs, timed or not, include those on its pure end members."]}}